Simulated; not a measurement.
{"material": "amorphous SiO₂/largely crystalline HfO₂ with an oxide layer of 75% In and 25% Lu", "family": "dipole layers between amorphous silica and largely crystalline hafnia", "design": {"dopant": "In", "codopant": "Lu", "share": 25}, "added_cations_1e14_per_cm2": {"In": 5.44, "Lu": 1.81}, "method": "Learned potentials made this structure. NEP89 quenched the two films, and PET-MAD relaxed them, and then, with every mass set to 25 u, melted the middle of the stack at 5000 K, held it at 3200 K for 4.5 ps, cooled it to 1400 K in 9 ps and then to 100 K, and relaxed it. r²SCAN at 500 eV (PAW, Γ point, dipole correction) then relaxed it for up to 12 steps, towards 0.12 eV/Å. Atoms tagged 0 stayed where the potentials put them, and those tagged 2 moved as one body. The undoped stacks' and crystalline oxides' values were calculated beforehand in the DFT code, with the same PAW files. A threshold shift is the vacuum step of a blank, which is the same stack with a layer of HfO₂, less this stack's.", "check_against_measurements": "This method missed its check: for six elements, differences between mean shifts were 0.32 V off, where 0.25 was allowed and predicting no change gives 0.44. That supports a large change's direction, and not its size. The other quantities are unchecked. No measured shift was compared for In. No measured shift was compared for Lu.", "limits": "There is no silicon channel, gate metal or fixed charge, and the layer was put at the interface by hand. The potentials have no explicit long-range electrostatics. PET-MAD's energies favour large dipoles more than r²SCAN's do, so it probably exaggerates differences between layers. The slab's free faces can set its gap. The melt's height is fixed by an assumed volume for each oxide, which the added thickness mostly repeats.", "note": "This is one small glass. Its step scatters from glass to glass by 0.6 to 1.2 V, depending on the layer, so only the mean of many is a prediction. A state's shares are as the DFT code divides it among the atoms, and another division would give other shares.", "zero_of_the_shifts": "The blank only adds HfO₂ to HfO₂, which should shift nothing, yet its vacuum step lies 0.26 ± 0.05 V from that of the stack with no layer, for an unknown cause. So the zero of these shifts is unsure by about that much, and those from the blank were mostly more negative than the measured ones. This layer's mean shift is negative from the blank and positive from the stack with no layer, so the calculation doesn't show which way it moves a threshold.", "threshold_shift_of_all_cells_V": {"mean": -0.205, "standard_error": 0.072, "cells": 127, "mean_from_the_stack_with_no_layer": 0.057}, "r2SCAN": {"vacuum_step_hafnia_less_silica_eV": -2.992, "slab_gap_eV": 2.627, "highest_filled_state_shares": {"Si": 0.03, "O": 0.89, "Hf": 0.0, "In": 0.01, "Lu": 0.07}, "lowest_empty_state_shares": {"Si": 0.03, "O": 0.54, "Hf": 0.08, "In": 0.34, "Lu": 0.01}, "threshold_shift_V": 1.449, "largest_force_left_eV_per_angstrom": 0.046, "dopants": {"In": {"effective_coordination_number": 4.11, "oxygen_bond_angstrom": 2.082, "share_of_its_oxygens_on_Si": 0.7, "share_of_its_oxygens_on_Hf": 0.43}, "Lu": {"effective_coordination_number": 5.79, "oxygen_bond_angstrom": 2.251, "share_of_its_oxygens_on_Si": 0.46, "share_of_its_oxygens_on_Hf": 0.69}}, "Si_O_Si_bridges": 38, "oxygens_on_one_Si": 20, "O_O_bonds": 0}, "structure_from_the_learned_potentials": {"cell_angstrom": [10.5, 10.5, 29.0], "elements": "Si O Si Si Si O O O O Si O O Si O O O O O Si O O Si O O Si Si O Si O Si O O O O Si O O Si O Si O O O Si Si O Si Si Si O Si O O O Si O O O O O O O O Si O O O O O Si O O Hf O Hf O O O O O O Hf O O O Hf Hf O Hf O O Hf Hf Hf O O Hf O Hf O O Hf Hf Hf O Hf O O O Hf O O Hf Hf Hf O O O O O O Hf O O Hf O O O O O O O O O O Hf O O Hf Hf O O O O In O In O O In O In Lu In O O In O O O Lu O O O", "tags": "00001001110001000001110011011001110110111000011011000011100110111100100022121212221221212222211121112112212222112212212112211122222111111211111111111111111111111111", "positions_angstrom": [[8.664, 9.329, 6.254], [10.185, 8.838, 6.193], [7.684, 6.596, 6.107], [7.259, 2.282, 8.533], [8.957, 8.477, 11.174], [2.057, 10.131, 6.175], [5.978, 1.662, 7.74], [1.596, 3.957, 13.208], [4.12, 3.218, 12.612], [2.789, 2.377, 9.118], [9.453, 3.037, 5.261], [3.985, 9.291, 7.651], [4.941, 5.082, 6.281], [10.347, 0.214, 9.471], [10.035, 4.465, 7.51], [1.264, 8.725, 8.239], [8.048, 9.364, 7.774], [1.68, 3.224, 8.307], [7.469, 8.053, 8.574], [4.972, 9.546, 10.175], [4.115, 0.039, 12.548], [5.349, 7.715, 13.292], [6.226, 5.941, 5.764], [8.746, 0.332, 5.644], [5.282, 4.355, 9.19], [3.989, 6.347, 10.839], [8.416, 2.32, 7.418], [9.221, 0.845, 10.513], [4.158, 3.202, 9.328], [5.539, 1.998, 6.194], [4.389, 0.881, 5.923], [7.078, 3.164, 13.787], [10.062, 7.279, 15.162], [7.943, 1.421, 9.703], [3.386, 0.126, 6.965], [2.191, 2.107, 10.626], [0.436, 4.888, 9.943], [2.026, 5.938, 6.128], [10.32, 8.206, 10.344], [5.43, 10.095, 11.636], [6.762, 3.712, 9.102], [6.88, 1.986, 5.271], [7.811, 8.13, 5.506], [4.512, 8.522, 8.952], [0.859, 4.606, 8.424], [9.884, 1.953, 11.477], [8.062, 3.12, 15.092], [1.22, 8.806, 6.618], [3.16, 4.48, 12.845], [2.862, 5.315, 11.442], [9.922, 4.499, 5.881], [8.8, 5.603, 5.485], [1.813, 5.718, 7.729], [5.887, 7.891, 8.433], [10.434, 6.605, 16.52], [7.577, 4.544, 15.854], [8.955, 7.67, 12.538], [4.932, 5.23, 7.884], [3.539, 5.602, 5.662], [2.025, 9.598, 10.554], [0.884, 0.134, 18.002], [0.9, 5.006, 5.364], [3.608, 7.32, 9.6], [0.746, 9.334, 9.639], [7.778, 8.028, 10.141], [4.403, 7.246, 12.097], [4.967, 3.49, 5.97], [1.839, 7.519, 5.875], [0.625, 5.389, 19.992], [8.409, 1.913, 5.847], [7.998, 6.759, 7.722], [3.024, 1.074, 8.208], [6.208, 5.263, 22.214], [7.32, 3.513, 21.923], [2.282, 8.866, 18.334], [10.041, 0.011, 21.726], [4.193, 1.821, 18.222], [7.651, 1.764, 23.737], [3.775, 5.381, 14.023], [4.842, 1.761, 23.689], [10.04, 3.506, 21.721], [3.544, 0.01, 23.312], [3.004, 0.006, 19.353], [2.072, 0.01, 21.92], [7.322, 0.016, 21.924], [5.066, 9.233, 16.146], [0.956, 1.76, 22.202], [6.126, 6.694, 17.819], [0.958, 8.761, 22.205], [2.4, 8.762, 23.735], [2.399, 1.763, 23.728], [8.796, 3.511, 23.31], [0.958, 5.259, 22.204], [9.798, 3.338, 19.638], [2.556, 9.371, 16.399], [6.184, 3.566, 17.999], [6.209, 8.765, 22.212], [8.881, 9.173, 18.79], [1.78, 5.279, 18.425], [5.748, 5.27, 20.043], [4.792, 0.014, 21.729], [5.03, 7.118, 19.422], [2.108, 1.849, 18.399], [8.795, 0.013, 23.312], [7.653, 5.262, 23.739], [10.085, 0.04, 19.595], [10.094, 1.762, 23.682], [4.842, 5.262, 23.688], [2.07, 7.011, 21.921], [6.206, 1.764, 22.213], [7.066, 8.889, 15.778], [4.38, 8.779, 18.112], [3.545, 7.01, 23.313], [3.542, 3.511, 23.312], [5.023, 10.499, 19.451], [10.039, 7.01, 21.722], [4.842, 8.76, 23.685], [3.075, 3.875, 19.013], [2.399, 5.26, 23.734], [0.81, 7.324, 17.769], [8.923, 1.632, 19.15], [8.798, 7.011, 23.313], [7.652, 8.767, 23.739], [0.889, 1.774, 20.111], [4.97, 3.432, 19.588], [4.91, 3.176, 15.398], [4.791, 7.011, 21.729], [10.094, 5.259, 23.678], [4.791, 3.511, 21.73], [2.071, 3.512, 21.917], [10.094, 8.756, 23.681], [0.669, 3.452, 18.188], [5.9, 1.728, 20.146], [6.208, 0.111, 17.736], [0.787, 8.764, 20.019], [7.378, 5.207, 17.764], [8.506, 4.819, 19.387], [7.32, 7.014, 21.929], [1.145, 0.131, 15.649], [5.612, 1.973, 16.718], [1.813, 1.987, 16.332], [9.621, 3.095, 14.839], [3.065, 6.818, 18.966], [5.948, 8.78, 20.121], [2.199, 0.448, 11.983], [6.496, 6.646, 13.826], [1.029, 3.555, 15.176], [1.01, 5.32, 16.393], [8.802, 10.077, 11.446], [8.17, 10.264, 16.99], [6.295, 0.921, 11.788], [8.268, 7.962, 14.357], [9.741, 7.212, 19.478], [0.67, 3.462, 11.298], [7.588, 1.863, 16.078], [4.547, 8.164, 14.62], [5.74, 4.784, 14.37], [1.442, 0.647, 13.832], [4.981, 0.53, 15.376], [9.112, 6.325, 17.437], [5.308, 1.75, 13.428], [5.238, 5.387, 10.431], [6.174, 8.954, 12.621], [9.769, 10.134, 15.759]]}, "structure_after_r2SCAN": {"cell_angstrom": [10.5, 10.5, 29.0], "elements": "Si O Si Si Si O O O O Si O O Si O O O O O Si O O Si O O Si Si O Si O Si O O O O Si O O Si O Si O O O Si Si O Si Si Si O Si O O O Si O O O O O O O O Si O O O O O Si O O Hf O Hf O O O O O O Hf O O O Hf Hf O Hf O O Hf Hf Hf O O Hf O Hf O O Hf Hf Hf O Hf O O O Hf O O Hf Hf Hf O O O O O O Hf O O Hf O O O O O O O O O O Hf O O Hf Hf O O O O In O In O O In O In Lu In O O In O O O Lu O O O", "tags": "00001001110001000001110011011001110110111000011011000011100110111100100022121212221221212222211121112112212222112212212112211122222111111211111111111111111111111111", "positions_angstrom": [[8.664, 9.329, 6.254], [10.185, 8.838, 6.193], [7.684, 6.596, 6.107], [7.259, 2.282, 8.533], [8.925, 8.427, 11.158], [2.057, 10.131, 6.175], [5.978, 1.662, 7.74], [1.521, 3.933, 13.118], [4.211, 3.552, 12.624], [2.794, 2.381, 9.108], [9.453, 3.037, 5.261], [3.985, 9.291, 7.651], [4.941, 5.082, 6.281], [10.316, 0.148, 9.472], [10.035, 4.465, 7.51], [1.264, 8.725, 8.239], [8.048, 9.364, 7.774], [1.68, 3.224, 8.307], [7.469, 8.053, 8.574], [4.94, 9.564, 10.169], [4.027, 0.178, 12.474], [5.201, 7.824, 13.286], [6.226, 5.941, 5.764], [8.746, 0.332, 5.644], [5.273, 4.362, 9.193], [3.932, 6.374, 10.809], [8.416, 2.32, 7.418], [9.196, 0.784, 10.504], [4.162, 3.198, 9.339], [5.539, 1.998, 6.194], [4.389, 0.881, 5.923], [6.981, 3.312, 13.716], [9.914, 7.545, 15.09], [7.941, 1.408, 9.703], [3.386, 0.126, 6.965], [2.181, 2.132, 10.618], [0.403, 4.899, 9.932], [2.026, 5.938, 6.128], [10.294, 8.152, 10.345], [5.352, 10.178, 11.606], [6.754, 3.705, 9.13], [6.88, 1.986, 5.271], [7.811, 8.13, 5.506], [4.512, 8.522, 8.952], [0.859, 4.606, 8.424], [9.916, 1.843, 11.492], [7.955, 3.292, 15.022], [1.22, 8.806, 6.618], [3.013, 4.629, 12.829], [2.753, 5.413, 11.408], [9.922, 4.499, 5.881], [8.8, 5.603, 5.485], [1.813, 5.718, 7.729], [5.887, 7.891, 8.433], [10.277, 6.844, 16.431], [7.499, 4.702, 15.796], [8.856, 7.618, 12.521], [4.932, 5.23, 7.884], [3.539, 5.602, 5.662], [1.987, 9.535, 10.582], [0.713, 0.364, 17.919], [0.9, 5.006, 5.364], [3.576, 7.344, 9.574], [0.724, 9.277, 9.641], [7.745, 7.998, 10.14], [4.324, 7.266, 12.086], [4.967, 3.49, 5.97], [1.839, 7.519, 5.875], [0.462, 5.608, 19.899], [8.409, 1.913, 5.847], [7.998, 6.759, 7.722], [3.024, 1.074, 8.208], [6.011, 5.499, 22.122], [7.123, 3.749, 21.832], [2.113, 9.087, 18.256], [9.844, 0.247, 21.634], [4.036, 2.027, 18.144], [7.454, 2.0, 23.646], [3.458, 5.498, 14.106], [4.645, 1.997, 23.598], [9.843, 3.742, 21.63], [3.347, 0.246, 23.221], [2.827, 0.229, 19.278], [1.875, 0.246, 21.829], [7.125, 0.251, 21.833], [4.896, 9.405, 16.074], [0.76, 1.996, 22.111], [5.948, 6.904, 17.732], [0.761, 8.996, 22.114], [2.203, 8.998, 23.644], [2.202, 1.999, 23.637], [8.599, 3.747, 23.219], [0.761, 5.495, 22.112], [9.64, 3.58, 19.538], [2.382, 9.571, 16.333], [6.02, 3.792, 17.919], [6.012, 9.001, 22.12], [8.722, 9.403, 18.693], [1.619, 5.504, 18.326], [5.566, 5.5, 19.974], [4.595, 0.249, 21.638], [4.857, 7.342, 19.326], [1.948, 2.076, 18.299], [8.598, 0.249, 23.221], [7.456, 5.498, 23.648], [9.911, 0.279, 19.495], [9.897, 1.998, 23.591], [4.646, 5.498, 23.597], [1.873, 7.246, 21.83], [6.009, 2.0, 22.122], [6.89, 9.06, 15.689], [4.204, 9.0, 18.051], [3.348, 7.246, 23.222], [3.345, 3.746, 23.221], [4.845, 10.726, 19.365], [9.842, 7.246, 21.63], [4.645, 8.996, 23.594], [2.914, 4.098, 18.896], [2.202, 5.496, 23.643], [0.642, 7.557, 17.691], [8.762, 1.875, 19.086], [8.601, 7.247, 23.222], [7.455, 9.003, 23.648], [0.724, 2.011, 20.024], [4.803, 3.665, 19.488], [4.785, 3.329, 15.336], [4.594, 7.247, 21.638], [9.897, 5.495, 23.587], [4.594, 3.747, 21.639], [1.874, 3.748, 21.826], [9.897, 8.992, 23.59], [0.506, 3.678, 18.085], [5.718, 1.96, 20.064], [6.056, 0.3, 17.674], [0.604, 8.998, 19.943], [7.217, 5.423, 17.636], [8.331, 5.039, 19.269], [7.123, 7.25, 21.838], [0.971, 0.33, 15.577], [5.486, 2.164, 16.658], [1.672, 2.188, 16.254], [9.524, 3.229, 14.79], [2.894, 7.033, 18.886], [5.768, 9.003, 20.041], [2.065, 0.464, 11.926], [6.32, 6.751, 13.851], [0.913, 3.784, 15.105], [0.838, 5.552, 16.307], [8.764, 10.026, 11.448], [7.996, 10.448, 16.875], [6.242, 0.989, 11.748], [8.086, 8.126, 14.26], [9.57, 7.443, 19.373], [0.578, 3.433, 11.238], [7.457, 2.047, 16.022], [4.361, 8.313, 14.574], [5.512, 4.864, 14.17], [1.348, 0.74, 13.771], [4.859, 0.698, 15.312], [8.953, 6.564, 17.349], [5.226, 1.864, 13.351], [5.179, 5.4, 10.436], [6.061, 9.043, 12.63], [9.593, 10.35, 15.661]]}, "run_times": ["melt and quench of 2 cells with the learned potential PET-MAD, 64 runs (164 atoms): 2,206 to 5,253 s each on 4 vCPUs (AMD EPYC, Intel Xeon).", "r²SCAN relaxation, 128 runs (164 atoms): 121 to 874 s each on 16 vCPUs (AMD EPYC, Intel Xeon).", "HSE06 single point, 4 runs (164 atoms): 380 to 559 s each on 16 vCPUs (AMD EPYC)."]}